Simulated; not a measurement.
{"formula": "GeO2", "space_group": "P4_2/mnm", "property": "phonon-limited carrier mobility", "of": {"carriers": "electrons"}, "method": {"name": "Iterated Boltzmann equation with all phonons and electron–phonon matrix elements in PBEsol at the structure given, dipoles and quadrupoles included, on bands that our own script fitted to HSE06's, without spin–orbit coupling", "program": "ABINIT 10.8.3, and our DFT code for HSE06's bands", "known_error": "It leaves out defects, dopants, polarons and two-phonon scattering, and in our tests ten mobilities of crystals without oxygen came out 0.7 to 3.2 times those measured, and those of KTaO₃'s and anatase's electrons, which lie in bands of d states, five and eight times."}, "notes": ["The conductivity mass is the harmonic mean over three axes.", "Values without an axis are means over directions.", "The acoustic phonons' share is that of the resistivity's mean over directions, on the coarser mesh of wavevectors.", "The remaining notes are on the crystal's structure and ground state.", "The gap in r²SCAN is typically 20 to 30% too narrow, by our tests."], "caution": "Some of these results are doubtful; see the notes after them.", "structure": {"cell": {"a": 4.411, "c": 2.87}, "sites": [["Ge", "2a", 0, 0, 0], ["O", "4f", 0.306, 0.306, 0]], "relaxed_in": "r²SCAN", "starting_structure": "a measured one from the Crystallography Open Database"}, "values": {"drift_mobility_300K_cm2_per_V_s": 410, "drift_mobility_by_axis_300K_cm2_per_V_s": {"a": 360, "c": 500}, "weighted_mobility_300K_cm2_per_V_s": 59, "diffusion_coefficient_300K_cm2_per_s": 11, "momentum_relaxation_time_300K_fs": 65, "acoustic_branches_share_of_resistance_to_nearest_5_percent": 5, "conductivity_mass_300K_in_electron_masses": 0.28, "conductivity_mass_by_axis_300K_in_electron_masses": {"a": 0.31, "c": 0.24}, "density_of_states_mass_of_all_valleys_300K_in_electron_masses": 0.28, "effective_density_of_states_300K_1e19_per_cm3": 0.36, "modelled_seebeck_coefficient_at_1e18_per_cm3_300K_microvolt_per_K": -280, "modelled_highest_power_factor_300K_microwatt_per_cm_K2": 6.0, "electronic_permittivity": 3.9, "static_permittivity": 14.0, "highest_phonon_energy_meV": 102}, "measured": ["The measured static permittivity is 14.5, in the basal plane (quoted by Bushick et al., arXiv:1911.09750, 2019).", "A static permittivity can change greatly with temperature where a phonon is soft."], "ground_state": {"method": "r²SCAN", "program": "our DFT code", "energy_above_hull_meV_per_atom": 0, "magnetic_order": "none"}, "notes_on_the_results": {"notes": ["The electrons lie in one valley at Γ.", "The permittivities are PBEsol's, with its gap widened by 2.01 eV, as much as HSE06 widens it between PBEsol's edges. 1/ε∞ − 1/ε₀, together with the polar phonons' energy, sets how strongly those of long wavelength scatter. At shorter wavelengths the scattering keeps more of PBEsol's own screening.", "The Seebeck coefficient and the power factor are from a model with these carriers alone, in which the conductivity is a power of the energy, fitted to the Boltzmann equation's solution. The power factor is the highest within the doping that the model covers, at about 4 × 10¹⁸ per cm³. The model leaves out scattering by dopants, screening by their carriers, and phonon drag. In our tests on 19 samples of seven crystals, within the doping that it covers, it gave 0.3 to 1.4 times the measured Seebeck coefficients, and typically 0.8 times. It gave 1.2 to 6 times four measured power factors. Whether a crystal with so wide a gap can be doped that far isn't calculated. With a third as many wavevectors the power factor is 8% higher.", "With PBEsol's own bands (conductivity mass 0.26 mₑ) and electronic permittivity (4.5), the mobility would be about 1.2 times as high. With a third as many wavevectors for the carriers, the mobility is 6% higher. That is for the mean. The coarser mesh gives 370 in the basal plane and 550 along c."]}, "run_times": {"this_property": ["ABINIT, PBEsol search for band valleys with its ground state (6 atoms): 2.4 min on 32 vCPUs (AMD EPYC).", "ABINIT, PBEsol DFPT electron–phonon coupling with its ground state and iterative Boltzmann mobilities (6 atoms, 96-point q-mesh, k-meshes up to 60×60×114 near the band edge): 41 min on 60 vCPUs (Intel Xeon)."]}}